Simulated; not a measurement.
{"formula": "TiMo(PO4)3", "space_group": "R3c", "property": "band gap and magnetic moments under pressure", "method": {"name": "r²SCAN+U (U = 1.4 eV on Ti and 2.7 eV on Mo), from cells of slightly less and more volume with the shape and atoms relaxed, at 0 K", "program": "dft", "known_error": "In our tests of r²SCAN on nine mostly stiff crystals without moments, the gap's dE/d ln V was on average 1.0 eV from the measured one and its dE/dP 7 meV per GPa, though a soft crystal's error per GPa can be many times that, and those tests say nothing of a magnet's slopes."}, "notes": ["The remaining notes are on the crystal's structure and ground state.", "The gap in r²SCAN+U may be too narrow, but a U on Mo or W can also open a gap in a crystal that is really a metal.", "r²SCAN+U can choose the wrong magnetic order, or give one to a crystal that really has none.", "A U can give moments to a compound with one d electron that really has none, as it does the metal SrVO₃, and VO₂, whose ions really pair."], "caution": "Some of these results are doubtful; see the notes after them.", "values": {"gap_slope_with_pressure_meV_per_GPa": 25.9, "gap_slope_with_log_volume_eV": -1.55, "least_direct_gap_slope_with_log_volume_eV": -1.55, "log_moment_slope_with_log_volume": 0.06, "hydrostatic_bulk_modulus_GPa": 59.6}, "structure": {"cell": {"a": 8.633, "c": 21.44}, "sites": [["Ti", "6a", 0, 0, -0.0004], ["Mo", "6a", 0, 0, 0.2201], ["P", "18b", 0.0029, 0.2859, 0.1096], ["O", "18b", 0.0205, 0.1927, 0.0527], ["O", "18b", 0.0283, 0.1961, 0.772], ["O", "18b", 0.1573, 0.468, 0.8361], ["O", "18b", 0.1657, 0.4708, 0.1157]], "relaxed_in": "r²SCAN+U (U = 1.4 eV on Ti and 2.7 eV on Mo)", "starting_structure": "a calculated one from the Materials Project"}, "ground_state": {"method": "r²SCAN+U", "program": "dft", "energy_above_hull_meV_per_atom": 19, "band_gap_eV": 1.4, "magnetic_order": "antiferromagnetic", "kind_of_order_is_decided_in_this_method": false}, "notes_on_the_results": {"notes": ["With 2% less and more volume (steps of 0.02 in ln V), and the shape and atoms relaxed, in the same magnetic order, the pressure changes by +1.09 and −1.30 GPa, which is a bulk modulus of 59.6 GPa. Each 1% of volume changes a by −0.02% and c by 1.04%.", "The r²SCAN+U gap changes by +30 meV when squeezed and by −31 meV when stretched, so dE/d ln V is −1.55 eV and dE/dP is 25.9 meV per GPa.", "The gap stays direct, so the least direct gap has nearly the same slope.", "The integral of the spin density's size, which is 0.07 μB per atom, changes by −0.10% when squeezed and by +0.15% when stretched, so d ln m/d ln V is 0.06.", "Its elastic constants didn't settle whether the structure is mechanically stable, and these results are for it with its symmetry kept.", "The remaining notes are on the crystal's structure and ground state.", "The magnetic order is undecided, since the lowest states are too close to rank with confidence.", "The gap depends on the order: in r²SCAN+U and on the same k-points, another state, with a net moment of 1.0 μB per formula unit, has a gap that is 0.32 eV narrower."]}, "run_times": {"this_property": ["r²SCAN+U relaxation in a fixed cell, 5 runs (34 atoms, 108 k-points, spin-polarised): from 54 s (2 steps) to 2.4 min (7 steps) on 16 vCPUs (AMD EPYC), summing to 8.7 min.", "r²SCAN+U single point with band energies, 3 runs (34 atoms, 108 k-points, bands at 30 k-points, spin-polarised): 42 to 54 s each on 16 vCPUs (AMD EPYC), summing to 2.4 min.", "Together these used 2.9 vCPU-hours."]}}